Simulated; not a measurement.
{"formula": "Ba2SrO3", "space_group": "Immm", "property": "point defect", "of": {"defect": "interstitial Ba"}, "method": {"name": "HSE06 supercell at one k-point, with the atoms held where r²SCAN left them after a search in PBEsol, and corrected for its size", "program": "VASP 6.6.1, with our DFT code for the band gap and the permittivities, and pydefect 0.10.1 for the correction", "known_error": "This sort of defect wasn't checked systematically, but donors' levels deeper than 0.1 eV were 0.3 eV from measured ones on average, and anion vacancies' 0.5 eV."}, "notes": ["Charges from +2 to 0 were calculated, in a supercell of 54 atoms whose images lie 11.4 Å apart. There, at one mean-value k-point, away from Γ, VASP relaxed six defect structures with PBEsol, and then, with r²SCAN, the best at each charge that the defect held. A relaxation stops, often at its first step in the second functional, once it is predicted to gain under 4 meV more in the first or 8 meV in the second, and that gain is counted. One that runs out of steps may have up to 50 meV left. The size correction (after Kumagai and Oba) uses a static permittivity of 35 to 44 by axis.", "Only its likeliest places were calculated, so a lower one may have been missed. Only the nearest neighbours are listed, so longer bonds may be left out.", "The remaining notes are on the crystal's structure and ground state.", "The gap in r²SCAN is typically 20 to 30% too narrow, by our tests."], "caution": "Some of these results are doubtful; see the notes after them.", "structure": {"cell": {"a": 3.813, "b": 5.417, "c": 11.556}, "sites": [["Ba", "4i", 0, 0, 0.3346], ["Sr", "2a", 0, 0, 0], ["O", "2d", 0.5, 0, 0.5], ["O", "4j", 0.5, 0, 0.154]], "relaxed_in": "r²SCAN", "starting_structure": "a calculated one from the Alexandria database"}, "values": {"host_band_gap_eV": 3.54, "stable_charges": [2, 1, 0], "further_charges_may_be_stable": true, "transition_levels": [{"charges": "+2/+1", "above_valence_band_eV": null, "below_conduction_band_eV": null}, {"charges": "+1/0", "above_valence_band_eV": null, "below_conduction_band_eV": null}]}, "ground_state": {"method": "r²SCAN", "program": "our DFT code", "energy_above_hull_meV_per_atom": 21, "magnetic_order": "none"}, "notes_on_the_results": {"notes": ["VASP then ran HSE06 on three of the defect's structures and on the perfect cell, with the atoms held. Those are the states that were stable in r²SCAN or might become so, and the hybrid hasn't tested any other charge. The valence-band top is the perfect cell's highest level, moved by r²SCAN's step from its k-point to the true top, and the gap of 3.5 eV is HSE06's by our DFT code.", "A carrier is widely spread in the hybrid. In so small a cell its exchange with itself and the size correction then make its level too deep, so that isn't settled.", "As the Fermi level rises through the gap, the defect's charge goes from +2 to +1, then 0. (+2/+1) isn't settled, and came out 3.39 eV above the valence-band top and 0.15 eV below the conduction-band bottom. (+1/0) isn't settled, and came out 3.49 eV above the valence-band top and 0.05 eV below the conduction-band bottom. No negative state was found to be stable in the gap.", "Counting from the valence-band top, the study from r²SCAN's energies, in the same gap, has (+2/+1) shallow, about 0.017 eV from the conduction-band bottom by a hydrogen-like model; (+1/0) shallow, under 0.01 eV from the conduction-band bottom by a hydrogen-like model.", "At a charge of +2, it has 4 O at 2.42 Å and 2 Sr at 2.90 Å. At a charge of +1, with one unpaired electron and 33% of the atoms' spin on three Ba, it has 4 O at 2.45 Å, 2 Sr at 2.89 Å and 2 Ba at 2.95 Å. At a charge of 0, it has 4 O at 2.46 to 2.49 Å, 2 Sr at 2.87 Å and 2 Ba at 2.94 Å.", "At a charge of +1 and 0 a carrier has a wide orbital, which in so small a cell gains up to 0.12 eV too much by exchange with itself, so it may be bound that much less.", "No run was made at a negative charge, since the search stops where PBEsol shows no level of the defect's own for more electrons, so such a state isn't ruled out.", "HSE06 often makes so wide a gap too narrow, by a few tenths of an eV or, in the widest, by over 2 eV, so levels may lie further from one edge or both than is given, and one just inside the true gap may be missed.", "Another form of this crystal is 2 meV per atom lower, so this one may be unstable to a distortion that this supercell can't hold."]}, "run_times": {"this_property": ["Our DFT code, r²SCAN single point (6 atoms, 72 k-points): 7 s on 4 vCPUs (AMD EPYC).", "Our DFT code, HSE06 single point (6 atoms, 72 k-points): 13 s on 16 vCPUs (AMD EPYC).", "Our DFT code, r²SCAN single point with band energies (6 atoms, 144 k-points, bands at 4 k-points): 7 s on 4 vCPUs (AMD EPYC).", "Our DFT code, r²SCAN DFPT Γ-point phonons, permittivity and Born charges with their ground state (6 atoms, 128 k-points, further k-points of its own for the field's response): 13 s on 16 vCPUs (AMD EPYC).", "pydefect, finite-size charge corrections, 9 runs: 2 to 3 s each on 4 vCPUs (AMD EPYC), summing to 19 s.", "Its runs, timed or not, include those on the perfect crystal, and the semilocal search for the defect's structures."]}}